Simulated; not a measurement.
{"material": "amorphous Nb₇₀Si₂₂Ta₈ oxide", "family": "optical oxide films and glasses", "design": {"base": "Nb", "second": "Ta", "second_percent": 8, "third": "Si", "third_percent": 22, "fourth": null, "fourth_percent": 0}, "nominal_atomic_percent": {"Nb": 20.65, "O": 70.5, "Si": 6.49, "Ta": 2.36}, "method": "One cell of this glass, which learned potentials quenched from the melt and DFT then relaxed. One cell's values scatter about the glass's. Springs kept the hot anions from pairing. So fast a quench leaves more disorder than a real glass has, and the composition may really crystallise or unmix. VASP then calculated the cells in r²SCAN+rVV10 at one k-point, without spin. A cell counts as relaxed if no force is over 0.15 eV/Å. A learned potential proposes how the ions follow a strain or a field, and directions in which it slides are pinned. That can leave one cell's modulus a fifth too high. The moduli are Voigt's averages, an upper bound. Neighbours are counted within 1.32 times the cation's usual distance to its three nearest anions, and their means are over the cations. The mean bond length averages each kind of bond's median. The formation energy is from the elements' crystals and molecules, whose runs had their own cutoff and k-meshes, with no correction. The electrons' responses are plain r²SCAN's. The spectrum is of independent electrons on a finer mesh, with the empty bands raised by HSE06's shift. Tauc's line is fitted where α is 30,000 to 200,000 per cm, and no gap is given where it ends well below the cells' lowest transitions. The index is at 633 nm, from ε∞ in a finite field, with that spectrum's dispersion.", "check_against_measurements": {"summary": "Against measurements on dense films and bulk glasses of oxides and oxynitrides, this method's mean error, and its root-mean-square error in a change, were: density 1% low and 5% (45 cases); Young's modulus 18% low and 21% (29 cases); index 1% high and 3% (34 cases); dielectric constant κ 3% low and 37% (76 cases); Tauc gap 13% low and 23% (31 cases, and 1 with no value). Over amorphous materials of all sorts, they were 1% high and 2% for 50 bond lengths, and 1% high and 13% for 53 coordination numbers. No formation energy or thermal conductivity was compared.", "properties": {"density": {"bar": "met", "least_change_taken_as_resolved": "12%"}, "Young's modulus": {"bar": "missed, with an error in a change of 21% (23% among films), against a bar of 11% and 64% for predicting no change", "least_change_taken_as_resolved": "26%"}, "refractive index": {"bar": "missed, with an error in a change of 4.1% among films, against a bar of 3.5% and 19% for predicting no change", "least_change_taken_as_resolved": "7%"}, "dielectric constant κ": {"bar": "missed, with an error in a change of 37% (45% among films), against a bar of 15% and 90% for predicting no change", "least_change_taken_as_resolved": "57%"}, "Tauc gap": {"bar": "missed, with an error in a change of 23%, against a bar of 9% and 39% for predicting no change", "least_change_taken_as_resolved": "26%"}, "mean bond length": {"bar": "missed, with an error in a change of 2.7% among films, against a bar of 2% and 22% for predicting no change", "least_change_taken_as_resolved": "4%"}, "mean coordination number": {"bar": "missed, with an error in a change of 13% (15% among films), against a bar of 10% and 69% for predicting no change", "least_change_taken_as_resolved": "17%"}}}, "atoms_in_the_cell": {"Nb": 22, "O": 72, "Si": 6, "Ta": 2}, "density_g_per_cm3": 4.5, "youngs_modulus_gpa": 99.484, "mean_coordination": 5.467, "mean_bond_length_angstrom": 1.926, "formation_energy_ev_per_atom": -2.895, "static_dielectric_constant": 19.836, "refractive_index": 2.125, "tauc_gap_ev": 4.26, "bulk_modulus_gpa": 66.548, "shear_modulus_gpa": 39.766, "electronic_dielectric_constant": 4.296, "hse06_gap_between_levels_at_gamma_ev": 4.417, "failures": [], "structure_from_the_learned_potential": {"cubic_cell_side_angstrom": 11.254, "positions_angstrom": {"Nb": [[6.041, 4.107, 6.733], [7.59, 7.512, 7.506], [4.499, 1.214, 5.014], [5.301, 2.223, 9.144], [1.226, 8.267, 0.111], [11.038, 0.964, 3.024], [10.651, 4.869, 7.73], [2.204, 6.096, 8.776], [8.681, 5.668, 4.759], [1.767, 2.994, 9.519], [11.246, 6.063, 2.763], [3.146, 10.919, 1.954], [9.905, 9.021, 4.496], [10.626, 3.518, 0.243], [5.282, 2.742, 1.685], [6.364, 9.779, 5.267], [7.693, 0.079, 2.345], [9.418, 10.19, 10.374], [1.792, 7.99, 5.375], [5.532, 5.94, 9.545], [6.069, 9.78, 9.261], [1.234, 2.709, 6.088]], "O": [[6.726, 5.762, 7.664], [1.507, 5.169, 2.193], [11.14, 9.207, 10.586], [7.2, 2.892, 8.555], [4.53, 5.919, 11.12], [0.076, 8.834, 5.72], [3.434, 2.119, 8.959], [0.754, 6.699, 4.329], [5.084, 10.955, 6.017], [8.883, 3.138, 10.741], [10.796, 3.376, 6.455], [2.89, 4.599, 9.908], [6.37, 4.288, 1.62], [1.535, 6.356, 10.754], [1.403, 3.621, 0.173], [3.995, 6.537, 8.453], [10.096, 4.865, 3.727], [10.47, 0.009, 9.087], [5.597, 2.319, 6.475], [6.484, 11.194, 3.885], [5.748, 0.39, 9.079], [4.411, 9.436, 2.132], [2.949, 7.121, 1.517], [6.695, 1.338, 1.509], [7.846, 7.249, 5.612], [7.95, 10.252, 9.223], [7.571, 4.342, 5.575], [3.738, 3.815, 1.453], [7.557, 9.399, 2.105], [0.499, 1.7, 4.593], [7.621, 5.792, 3.215], [4.228, 9.521, 8.866], [5.445, 2.621, 10.869], [3.258, 6.617, 4.459], [1.161, 1.303, 10.27], [6.212, 9.411, 11.123], [5.074, 2.424, 3.55], [2.09, 4.157, 5.156], [9.049, 0.963, 3.227], [3.002, 1.768, 5.904], [0.239, 7.628, 1.577], [5.17, 6.378, 2.705], [4.568, 4.86, 5.826], [10.341, 5.097, 1.002], [9.02, 4.751, 8.622], [1.326, 0.355, 2.204], [11.128, 3.654, 9.507], [2.263, 6.339, 6.604], [2.302, 9.698, 0.608], [8.991, 11.182, 0.604], [2.087, 8.118, 9.295], [9.124, 7.836, 8.205], [4.01, 1.033, 1.208], [1.78, 10.575, 8.586], [1.622, 4.171, 7.825], [5.39, 8.527, 4.434], [2.657, 8.938, 6.792], [6.943, 6.992, 0.966], [5.064, 4.172, 8.481], [9.643, 7.425, 3.634], [8.715, 8.554, 11.151], [2.471, 8.871, 3.892], [0.322, 6.351, 8.373], [1.011, 1.664, 7.813], [7.005, 4.935, 10.224], [8.365, 9.841, 5.135], [9.942, 5.805, 6.277], [10.647, 10.259, 3.361], [3.524, 0.2, 3.774], [10.727, 2.293, 1.71], [6.382, 7.658, 9.257], [6.565, 9.198, 7.204]], "Si": [[6.539, 5.854, 2.049], [7.343, 8.539, 0.728], [3.073, 5.399, 5.518], [0.735, 0.47, 8.928], [2.716, 9.305, 8.372], [8.033, 3.868, 9.564]], "Ta": [[2.762, 5.231, 0.658], [3.971, 7.806, 2.973]]}}, "structure_relaxed_by_dft": {"cubic_cell_side_angstrom": 11.12, "positions_angstrom": {"Nb": [[5.94, 3.944, 6.571], [7.779, 7.327, 7.304], [4.527, 1.013, 5.019], [5.303, 2.045, 9.082], [1.337, 8.258, 0.046], [10.79, 0.928, 2.981], [10.538, 4.809, 7.687], [2.204, 6.113, 8.555], [8.835, 4.771, 4.894], [1.804, 2.977, 9.307], [11.07, 6.056, 2.629], [3.05, 10.846, 2.005], [9.505, 8.822, 4.344], [10.578, 3.503, 0.238], [5.291, 2.689, 1.793], [6.364, 9.576, 5.305], [7.634, 0.044, 2.647], [9.32, 10.147, 10.438], [1.674, 7.909, 5.189], [5.502, 5.767, 9.347], [6.016, 9.436, 9.213], [1.279, 2.675, 5.924]], "O": [[6.681, 5.609, 7.244], [1.522, 5.218, 2.088], [11.103, 9.309, 10.549], [7.145, 2.687, 8.506], [4.564, 5.945, 10.904], [11.038, 8.72, 5.448], [3.363, 2.055, 8.872], [0.607, 6.511, 4.323], [4.976, 10.67, 6.134], [8.888, 2.988, 10.573], [10.508, 3.763, 6.091], [2.906, 4.605, 9.661], [6.524, 4.156, 1.91], [1.539, 6.329, 10.516], [1.48, 3.609, 0.116], [3.968, 6.527, 8.255], [10.044, 4.554, 3.516], [10.203, 11.112, 8.913], [5.328, 2.147, 6.602], [6.052, 0.05, 4.005], [5.573, 0.241, 9.17], [4.425, 9.457, 2.177], [3.023, 7.112, 1.378], [6.546, 1.174, 1.685], [7.952, 8.112, 5.482], [7.751, 10.201, 9.398], [7.573, 3.537, 5.585], [3.846, 3.912, 1.435], [7.421, 9.263, 2.173], [0.37, 1.65, 4.576], [7.525, 5.615, 3.81], [4.167, 9.332, 8.701], [5.435, 2.535, 10.8], [3.156, 6.533, 4.219], [0.928, 1.42, 10.125], [6.122, 8.814, 11.038], [4.985, 2.403, 3.636], [2.059, 4.107, 4.932], [8.863, 1.305, 3.256], [2.838, 1.747, 5.89], [0.374, 7.6, 1.518], [5.268, 6.376, 2.68], [4.535, 4.739, 5.587], [10.192, 5.097, 0.946], [8.848, 4.677, 8.488], [1.197, 0.26, 2.135], [11.034, 3.88, 9.352], [2.324, 6.298, 6.412], [2.463, 9.652, 0.507], [8.963, 11.102, 0.84], [1.981, 8.104, 9.068], [9.096, 7.846, 8.269], [3.869, 1.169, 1.349], [1.764, 10.619, 8.467], [1.597, 4.131, 7.591], [5.3, 8.4, 4.454], [2.485, 8.936, 6.598], [7.349, 6.708, 1.304], [5.049, 4.072, 8.34], [9.532, 7.389, 3.243], [8.74, 8.459, 0.025], [2.364, 8.773, 3.702], [0.302, 6.393, 7.944], [0.768, 1.773, 7.687], [6.935, 4.784, 10.121], [8.098, 10.255, 4.532], [9.224, 5.98, 6.277], [10.23, 10.193, 3.223], [3.288, 0.214, 3.881], [10.659, 2.311, 1.668], [6.501, 7.378, 9.004], [6.599, 9.041, 7.27]], "Si": [[6.701, 5.704, 2.394], [7.38, 8.275, 0.869], [3.056, 5.334, 5.294], [0.571, 0.53, 8.783], [2.644, 9.311, 8.172], [7.965, 3.72, 9.465]], "Ta": [[2.798, 5.219, 0.589], [4.01, 7.768, 2.887]]}}, "run_times": ["melt and quench on the learned potential PET-MAD-S 1.6 (with VASP's single points, to correct its pressure), 6 runs (98 to 102 atoms): 3,848 to 7,537 s each on 4 vCPUs (AMD EPYC, Intel Xeon).", "r²SCAN+rVV10 relaxation in VASP, 6 runs (98 to 102 atoms): 366 to 1,666 s each on 16 vCPUs (AMD EPYC, Intel Xeon).", "r²SCAN response to a field in VASP, 4 runs (98 to 102 atoms): 2,218 to 6,834 s each on 16 vCPUs (AMD EPYC, Intel Xeon).", "r²SCAN+rVV10 force constants in VASP, 4 runs (98 to 102 atoms): 722 to 1,459 s each on 16 vCPUs (AMD EPYC).", "r²SCAN+rVV10 elastic constants in VASP, 6 runs (98 to 102 atoms): 1,107 to 2,062 s each on 16 vCPUs (AMD EPYC, Intel Xeon).", "HSE06 levels in VASP, 4 runs (98 to 102 atoms): 251 to 360 s each on 16 vCPUs (AMD EPYC).", "r²SCAN optical spectrum in VASP, 4 runs (98 to 102 atoms): 623 to 1,226 s each on 16 vCPUs (AMD EPYC)."]}